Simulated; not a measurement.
{"formula": "MnV4S8", "space_group": "F-43m", "property": "electric field gradients and quadrupole couplings", "method": {"name": "r²SCAN", "program": "dft", "known_error": "In our tests on 74 crystals, none a known magnet or with a U, 83 quadrupole couplings lay typically 10% from the measured ones, but small ones can be far off, and in four salts with nearly degenerate d orbitals Fe's Mössbauer splittings were mostly 1.6 to 3 times too large."}, "notes": ["The gradients are for atoms at rest. Vzz is the tensor's principal value of largest size. A coupling is the size of eQVzz/h, for the isotope's tabulated quadrupole moment Q (Stone, IAEA, INDC(NDS)-0833, 2021). A site's number counts its element's sites in the structure's order.", "The gradients are those of the magnetic state, whose order, uneven filling of the orbitals or slight distortion can give a site a gradient or an asymmetry that the structure's symmetry forbids. Where it makes a site's atoms differ, the largest is given. An NQR line leaves out the hyperfine field of that order, which would split it.", "The remaining notes are on the crystal's structure and ground state.", "r²SCAN can choose the wrong magnetic order, or give one to a crystal that really has none."], "caution": "The crystal's structure or ground state is in some doubt; see the notes after the results.", "values": {"sites": {"Mn": {"Vzz_1e21_V_per_m2": 0.0}, "V": {"Vzz_1e21_V_per_m2": -0.56, "asymmetry": 0.0, "Vzz_axis": "along ⟨111⟩", "isotope": "51V", "quadrupole_coupling_size_MHz": 0.706, "highest_NQR_line_MHz": 0.151}, "S1": {"Vzz_1e21_V_per_m2": -0.77, "asymmetry": 0.0, "isotope": "33S", "quadrupole_coupling_size_MHz": 1.3, "highest_NQR_line_MHz": 0.649}, "S2": {"Vzz_1e21_V_per_m2": -3.83, "asymmetry": 0.0, "isotope": "33S", "quadrupole_coupling_size_MHz": 6.43, "highest_NQR_line_MHz": 3.22}}}, "structure": {"cell": {"a": 9.83}, "sites": [["Mn", "4a", 0, 0, 0], ["V", "16e", 0.3891, 0.3891, 0.3891], ["S", "16e", 0.137, 0.137, 0.137], ["S", "16e", 0.6252, 0.6252, 0.6252]], "relaxed_in": "r²SCAN", "starting_structure": "a calculated one from the Alexandria database"}, "ground_state": {"method": "r²SCAN", "program": "dft", "energy_above_hull_meV_per_atom": 0, "magnetic_order": "ferromagnetic"}, "notes_on_the_results": {"notes": ["Among the atoms of V, Vzz lies along 4 different directions.", "By Löwdin's projections, V's d orbitals hold 3.66 electrons, and dxy + dx²−y² − (dxz + dyz)/2 − dz² is −0.06, with z along the axis of Vzz. These counts move charge from anions to cations, so they compare only between sites with like neighbours, and to about 0.03 electron. A positive imbalance makes Vzz more positive, but uneven p orbitals, which aren't counted, often outweigh it.", "The remaining notes are on the crystal's structure and ground state.", "Without a U, the gap in r²SCAN of a compound with moments on an open d shell can be several times too narrow."]}, "run_times": {"this_property": ["r²SCAN single point with electric field gradients (13 atoms, 6×6×6 k-mesh, spin-polarised): 48 s on 4 vCPUs (Intel Xeon).", "r²SCAN single point (13 atoms, 6×6×6 k-mesh, spin-polarised): 40 s on 4 vCPUs (Intel Xeon).", "Together these used 5.9 vCPU-minutes."]}}